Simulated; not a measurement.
{"series": "Loss of CF3 from Al(CF3)Z2 as a radical, in the gas", "what_changes": "the ligand Z, which stays", "about": "These values are gathered from the members' own records, and the series may have further members that aren't given here. A pair of members is compared in the methods that have both. The methods disagree on it if two put it in opposite orders, each by more than any stated margin, and it's otherwise too close to tell if one is within that margin. Signs are counted likewise. A percentage is null where the mean size is within the margin. Agreement between methods doesn't show that they're right.", "quantities": [{"quantity": "the reaction's enthalpy at 298 K, in kJ/mol", "methods_and_checks": ["Single points, in Gaussian bases, on PBE0-D3(BJ) structures, with shared vibrational and spin–orbit terms. CCSD(T) is in a triple-zeta basis, with MP2's correction to quadruple zeta. A member may never have been made. The check that follows covers only the members that are marked as within it. On 36 measured main-group bond enthalpies (nearly all to H, halogens or alkyls, and none of them to Ga or In), ωB97M-V is off by a mean of 10 kJ/mol (3.1%), and passes the marks that were set beforehand."], "members": [{"member": "AlH2(CF3) (Z = H)", "ωB97M-V": 344.0, "PBE0-D3(BJ)": 307.9, "r²SCAN-D4": 301.6, "ωB97M(2)": 336.5, "CCSD(T)": 331.6}, {"member": "AlMe2(CF3) (Z = Me)", "ωB97M-V": 358.9, "PBE0-D3(BJ)": 320.9, "r²SCAN-D4": 315.5, "ωB97M(2)": 350.3, "CCSD(T)": 345.8}, {"member": "Al(CF3)3 (Z = CF3, trifluoromethyl)", "ωB97M-V": 320.9, "PBE0-D3(BJ)": 288.0, "r²SCAN-D4": 281.1, "ωB97M(2)": 314.4, "CCSD(T)": 311.9}, {"member": "Al(CF3)Cl2 (Z = Cl)", "ωB97M-V": 327.9, "PBE0-D3(BJ)": 293.7, "r²SCAN-D4": 287.9, "ωB97M(2)": 319.2, "CCSD(T)": 318.1}], "agreement": {"margin": 4.0, "all methods": {"on_each_member's_sign": {"agree": 4, "disagree": 0}, "on_each_pair's_order": {"agree": 6, "disagree": 0}}, "PBE0-D3(BJ) against ωB97M-V": {"on_each_member's_sign": {"agree": 4, "disagree": 0}, "on_each_pair's_order": {"agree": 6, "disagree": 0}, "mean_difference": -35.3, "mean_absolute_difference_as_percent_of_the_mean_size": 10.4, "mean_absolute_difference_in_changes_between_members_as_percent_of_their_mean_size": 13.2}, "r²SCAN-D4 against ωB97M-V": {"on_each_member's_sign": {"agree": 4, "disagree": 0}, "on_each_pair's_order": {"agree": 6, "disagree": 0}, "mean_difference": -41.4, "mean_absolute_difference_as_percent_of_the_mean_size": 12.3, "mean_absolute_difference_in_changes_between_members_as_percent_of_their_mean_size": 10.1}, "ωB97M(2) against ωB97M-V": {"on_each_member's_sign": {"agree": 4, "disagree": 0}, "on_each_pair's_order": {"agree": 6, "disagree": 0}, "mean_difference": -7.82, "mean_absolute_difference_as_percent_of_the_mean_size": 2.3, "mean_absolute_difference_in_changes_between_members_as_percent_of_their_mean_size": 5.9}, "CCSD(T) against ωB97M-V": {"on_each_member's_sign": {"agree": 4, "disagree": 0}, "on_each_pair's_order": {"agree": 6, "disagree": 0}, "mean_difference": -11.1, "mean_absolute_difference_as_percent_of_the_mean_size": 3.3, "mean_absolute_difference_in_changes_between_members_as_percent_of_their_mean_size": 11.5}}}, {"quantity": "the length of the bond that breaks, in Å", "methods_and_checks": ["Relaxed in PBE0-D3(BJ), in the DFT code. On 33 measured gas-phase bond lengths, PBE0-D3(BJ) is off by a mean of 0.009 Å (0.5%), and passes the marks that were set beforehand."], "members": [{"member": "AlH2(CF3) (Z = H)", "PBE0-D3(BJ)": 2.03}, {"member": "AlMe2(CF3) (Z = Me)", "PBE0-D3(BJ)": 2.036}, {"member": "Al(CF3)3 (Z = CF3, trifluoromethyl)", "PBE0-D3(BJ)": 2.02}, {"member": "Al(CF3)Cl2 (Z = Cl)", "PBE0-D3(BJ)": 2.014}]}]}